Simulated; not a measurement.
{"formula": "YMg3Ag2", "space_group": "P6_3/mmc", "property": "plasma frequency and Fermi velocity", "method": {"name": "r²SCAN", "program": "The DFT code and BoltzTraP2 26.3.1", "known_error": "In our tests on 28 metals, its plasma frequencies missed the measured ones by 13% in the median and were mostly too high, most of all in the magnets Fe and FeSn, at 1.7 and 2.6 times the measured."}, "notes": ["BoltzTraP2 interpolated the bands from 1120 irreducible k-points. The sums over the Fermi surface are at 300 K, without spin–orbit coupling. The plasma frequency is Drude's, unscreened. All electrons are taken to have one mean free path λ, which isn't calculated. Correlations that make electrons heavier are left out."], "values": {"plasma_frequency_eV": 4.43, "rms_fermi_velocity_1e5_m_per_s": 4.97, "resistivity_times_mean_free_path_1e-16_ohm_m2": 13.7, "lowest_plasma_frequency_eV": 4.29, "highest_plasma_frequency_eV": 4.5, "resistivity_times_mean_free_path_along_best_axis_1e-16_ohm_m2": 13.3, "resistivity_times_mean_free_path_along_worst_axis_1e-16_ohm_m2": 14.4}, "structure": {"cell": {"a": 4.762, "c": 13.153}, "sites": [["Y", "2b", 0, 0, 0.25], ["Mg", "2a", 0, 0, 0], ["Mg", "4f", "1/3", "2/3", 0.0902], ["Ag", "4f", "1/3", "2/3", 0.6318]], "relaxed_in": "r²SCAN", "starting_structure": "a calculated one from the Alexandria database"}, "ground_state": {"method": "r²SCAN", "program": "dft", "energy_above_hull_meV_per_atom": 22, "magnetic_order": "none"}, "notes_on_the_results": {"notes": ["The plasma frequency is 4.50 eV in the ab plane and 4.29 along c, with a root mean square of 4.43. On their own k-mesh, these sums have 0.65 states per eV and atom at the Fermi level.", "The resistivity times λ is 13.3 × 10⁻¹⁶ Ω m² in the ab plane and 14.4 along c, with a harmonic mean of 13.7."]}, "run_times": {"this_property": ["r²SCAN single point with band energies (12 atoms, 192 k-points, bands at 42 k-points): 17 s on 4 vCPUs (AMD EPYC).", "r²SCAN single point with band energies, 8 runs (12 atoms, 192 k-points): from 7 s (bands at 72 k-points) to 28 s (bands at 1,120 k-points) on 16 vCPUs (AMD EPYC), summing to 2.1 min.", "BoltzTraP2, band interpolation and Boltzmann transport, 5 runs (12 atoms, 9 bands): from 6 s (42 irreducible k-points) to 16 s (1,120 irreducible k-points) on 4 vCPUs (AMD EPYC), summing to 43 s.", "Together these used 38 vCPU-minutes."]}}